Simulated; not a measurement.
{"formula": "B4C", "space_group": "Cm", "property": "the elastic constants, and the bulk, shear and Young's moduli", "method": {"name": "small strains, starting from the crystal as relaxed in MS2", "program": "VASP 6.6.1", "run_in": "MS2", "as_run": ["VASP strained the relaxed crystal, in MS2."], "by_quantity": ["elastic constant C₁₁, elastic constant C₁₂, elastic constant C₁₃, elastic constant C₃₃, elastic constant C₄₄, elastic constant C₆₆: MS2; in the model cell's axes, which needn't be the real crystal's"], "in_general": "The cell is strained slightly along each independent direction, its atoms are relaxed, and the elastic constants are read from the stresses, in the ground state's own method and magnetic order. The moduli are Hill's means for a dense polycrystal at 0 K. They say how a perfect crystal gives at first, and nothing of when it yields or breaks. Our DFT code, VASP or ABINIT gives the forces and stresses, and our own scripts fit the constants to them. Outside our DFT code they also relax the atoms, and they correct VASP's stress for its cutoff.", "caveats": ["Real boron carbide has mostly B₁₁C icosahedra and C–B–C chains, and is rhombohedral because the C takes different places in different icosahedra. In this ordered monoclinic model it always takes the same."]}, "notes": ["VASP strained the relaxed crystal, in MS2."], "structure": {"cell": {"a": 8.746, "b": 5.578, "c": 5.034, "beta": 118.91}, "sites": [["B", "2a", 0, 0, 0], ["B", "2a", 0.1847, 0, 0.6565], ["B", "2a", 0.3826, 0, 0.6306], ["B", "2a", 0.6938, 0, 0.8091], ["B", "4b", 0.024, 0.1627, 0.3235], ["B", "4b", 0.1319, 0.2567, 0.1191], ["B", "4b", 0.2506, 0.2542, 0.5133], ["B", "4b", 0.3561, 0.1613, 0.3041], ["C", "2a", 0.196, 0, 0.9934], ["C", "2a", 0.5721, 0, 0.9231], ["C", "2a", 0.8172, 0, 0.7009]], "relaxed_in": "MS2", "starting_structure": "a calculated one from the Materials Project"}, "values": {"bulk_modulus_in_GPa": 252, "shear_modulus_in_GPa": 215, "Young's_modulus_in_GPa": 502}, "notes_on_the_results": {"notes": ["Elastic constants in GPa (atoms relaxed under strains of about 1%, x along a and y in the plane of a and b): C₁₁ = 534, C₁₂ = 104, C₁₃ = 95.0, C₂₂ = 576, C₂₃ = 90.9, C₃₃ = 590, C₄₄ = 218, C₅₅ = 206, C₆₆ = 201, C₁₅ = −34.2, C₂₅ = 50.9, C₃₅ = 35.9, C₄₆ = 37.0.", "A polycrystal, by Hill's mean: bulk modulus 252 GPa, shear modulus 215 GPa, Young's modulus 502 GPa, Poisson's ratio 0.17."]}, "run_times": {"this_calculation": ["The learned potential PET-OMat, finite-difference Hessian to precondition DFT's relaxation, 9 runs (15 atoms): 10 to 14 s each on 4 vCPUs (AMD EPYC), summing to 1.9 min.", "VASP, MS2 relaxation in a fixed cell for the elastic constants, 9 runs (15 atoms, 180 k-points): from 1.8 min (4 steps) to 4.5 min (5 steps) on 16 vCPUs, summing to 26 min.", "Together these used 7.1 vCPU-hours."]}}